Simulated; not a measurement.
{"formula": "MgAl5S8", "space_group": "F-43m", "property": "optical response and colour of a metal", "method": {"name": "r²SCAN", "program": "dft", "known_error": "In our tests on 21 metals, its reflectance near 633 nm missed the measured one by 4 percentage points in the median, but by 19 to 28 in copper, TiN and AuAl₂, and in an earlier test by 38 in VN."}, "notes": ["The spectrum is that of independent particles, without local fields or spin–orbit coupling. The free electrons' damping isn't calculated, but taken as 0.1 eV. The transitions between bands are smeared by 0.1 eV, and their lifetimes, which would smooth peaks and dips, are left out.", "A reflectance is a flat surface's at normal incidence, and the colour is that of its mirror reflection in daylight. They and ε are means over polarisations. The film is free-standing and has that mean ε, and the sunlight is AM1.5G. The sphere is far smaller than the wavelength, and a value for a range is a mean over photon energy.", "The lowest plasmon is taken as the first energy at which ε₁ rises through zero with an ε₂ under 2, or under 5 if that zero is sharp. The strongest peak of energy loss can lie far higher."], "structure": {"cell": {"a": 10.106}, "sites": [["Mg", "4a", 0, 0, 0], ["Al", "4c", 0.25, 0.25, 0.25], ["Al", "16e", 0.6279, 0.6279, 0.6279], ["S", "16e", 0.3827, 0.3827, 0.3827], ["S", "16e", 0.8642, 0.8642, 0.8642]], "relaxed_in": "r²SCAN", "starting_structure": "a calculated one from the Alexandria database"}, "values": {"unscreened_plasma_energy_of_free_electrons_eV": 3.12, "lowest_plasmon_eV": 1.38, "interband_onset_eV": null, "width_of_clear_window_above_plasmon_eV": 1.39, "reflectance_percent": {"450 nm": 16, "550 nm": 12, "633 nm": 7, "650 nm": 6}, "permittivity_at_633_nm": {"ε1": 2.9, "ε2": 0.18}, "interband_ε2": {"0.5 eV": 5.2, "0.75 eV": 2.2, "1 eV": 0.81, "1.25 eV": 0.09, "1.5 eV": 0.16, "2 eV": 0.02, "3 eV": 0.88, "5 eV": 2.8}, "colour_CIELAB": {"L*": 40, "a*": -7, "b*": -10, "C*": 12}, "sunlight_absorbed_by_an_opaque_piece_percent": 69, "daylight_through_a_10_nm_film_percent": 94, "absorption_of_a_small_sphere_in_water_um2_per_um3": {"400 to 700 nm": 2.4, "700 to 1350 nm": 23}, "mean_interband_ε2_from_800_to_2500_nm": 1.4}, "ground_state": {"method": "r²SCAN", "program": "dft", "energy_above_hull_meV_per_atom": 76, "magnetic_order": "none"}, "notes_on_the_results": {"notes": ["With the transitions between bands, the lowest plasmon lies at 1.38 eV, where the mean ε₁ rises through zero and ε₂, with the free electrons' part, is 0.40.", "Up to 8 eV, the mean ε₂ of the transitions between bands has local peaks of 0.58 at 1.7 eV, 1.2 at 2.9 eV and 14 at 6.7 eV. It is already over 1 at 0.3 eV, the lowest energy that is looked at, so no onset is given. But it falls under 1 higher up. Counting only energies below 5 eV, it stays there longest from 0.96 eV, and that stretch ends at 2.78 eV. It stays under 1 from the plasmon up to 2.78 eV, which is a clear window of 1.39 eV.", "Between 0.5 and 5 eV, a small sphere of it in water absorbs with its most prominent peak at 1.14 eV, where its cross-section for each volume is 107 μm² per μm³ and ε is −3.3 + 1.1i. The sphere's plasmon needs ε₁ near −3.5 and a small ε₂.", "The remaining notes are on the crystal's structure and ground state.", "The ground state's Fermi level lies about 0.8 eV above a gap of about 2.7 eV, with 1 electron between them for every 14 atoms."]}, "run_times": {"this_property": ["r²SCAN single point with independent-particle optics (14 atoms, 6×6×6 k-mesh, 116 bands, k·p interpolation between the k-points): 50 s on 4 vCPUs (AMD EPYC)."]}}